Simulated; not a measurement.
{"material": "amorphous Sc₂O₃ on monolayer WS₂", "family": "amorphous insulators on monolayer channels", "design": {"channel": "WS2", "host": "Sc", "guest": null, "share": 0.3, "nitrogen": 0}, "what": "band alignment of amorphous Sc₂O₃ and monolayer WS₂, as the mean of 15 stacks", "method": "A stack is periodic, with one perfect trigonal prismatic sheet of 12 formula units between the two faces of a film of the insulator. The film was melted and quenched alone by the learned potential PET-MAD, with every mass set to 25 u, and four hydrogens on each face, which extra anions balance (two H₂O in an oxide). Restraints kept it within 21 Å, the anions apart, and each hydrogen on an anion near its face. That potential, with D3's dispersion, laid the sheet on the film and set the stack's height. Then r²SCAN+rVV10 relaxed its atoms for up to about eight steps at Γ, and r²SCAN at one other k-point lined up the sheet and the film's middle by the potentials at their atoms. The insulator's edges are medians over 5 cells of the glass alone, which PET-MAD quenched and r²SCAN relaxed. They are from PBE0 with 1/ε∞ of exact exchange, in one snapshot of PET-MAD's zero-point and 300 K vibrations. The sheet is cut from the 2H crystal, as r²SCAN+rVV10 relaxes that. Its edges are the free sheet's in HSE06, each moved as spin–orbit coupling moves r²SCAN's. The code is our DFT code, but for the crystal, the spin–orbit shifts and the glass's ε∞, which are VASP's. VASP is version 6.6.1, in our patched build r9 for the channel, and our patched build r10 for the permittivity. Stacks and cells of the glass are tested by their structures, with limits of our own, and those that fail are left out of the means. A stack fails if its film flew apart in the melt, if its film is polarised, if it holds a molecule of N₂, or if it partly crystallised. A cell of the glass fails for either of the last two reasons, and also counts as partly crystallised if neighbouring cations' bond-order vectors q₆ overlap by over 0.5 on average. One with a bond between two anions is also run in r²SCAN on 2×2×2 k-points, and fails unless it has a gap of at least 0.5 eV there. Any that fail several tests are counted under only one. The method's own check against measurements was made without these tests. A film counts as polarised if its ions' formal charges, such as −2 for O, add up to a dipole of over 15 e Å, or if its potential varies by over 1 eV with depth. That potential is r²SCAN's at the atoms, less the bulk glass's, averaged over each of six layers 3 Å deep, and without the part that the two surfaces share in the median of this design's films. In 1 of the 5 cells of the glass that count, the conduction edge passes over a different number of empty levels in the snapshot than at rest, so its shift with the vibrations is partly a change of level. PET-MAD gives forces in two ways, as the gradient of its energy and by a quicker direct prediction, which needn't agree with it. The glass alone was quenched with the gradient. The stacks, and the glasses in the method's own check against measurements, were quenched with the direct forces. The optical permittivity is from r²SCAN in VASP.", "check_against_measurements": {"summary": "This method failed its check, against 20 barriers for holes by photoemission on MoS₂ and WS₂ of one or more layers. A change of insulator was 1.31 eV off (root mean square), where 0.5 was allowed and predicting no change gives 1.28. The values were 1.0 eV off, and the worst, one each of TiO₂ and ZnO, 2.5 eV. Three changes of channel on silica were 0.95 eV off, against 0.57. Six conduction edges by internal photoemission were from 0.4 eV too low to 1.4 eV too high. These figures are from before hydrogen was tethered to the anions in the melt. The channel's gap, which the barrier for electrons subtracts, is unchecked, as are the density, the permittivity and the bonds.", "properties": {}}, "caveats": ["A stack has a gap if r²SCAN gives it over 0.3 eV at its one k-point. The others are averaged in, and the mean is unsound if they are the majority.", "By our own rule, a cell is partly crystallised if its cations' strongest Bragg peak is over half a perfect crystal's. Glassy ones have 0.15 to 0.4 of it, and some lie between.", "The hybrid's gaps of these glasses can miss those of real films by about 2 eV either way. Silica's is 9.9 eV against a measured 8.9 (Afanas'ev and Stesmans, 2000).", "The quick quench leaves defects in some films, such as molecules of water, or silicon with under four anions."], "caution": "Some of these results are doubtful; see the notes after them.", "percent_of_stacks_with_a_gap": 100.0, "channel_gap_ev": 2.09, "values": {"electron_barrier_ev": 2.428, "hole_barrier_ev": 1.283, "insulator_gap_ev": 5.801, "density_g_cm3": 3.718, "optical_permittivity": 4.258}, "standard_errors_of_sampling": {"electron_barrier_ev": 0.142, "hole_barrier_ev": 0.116, "insulator_gap_ev": 0.154, "density_g_cm3": 0.042, "optical_permittivity": 0.049}, "standard_deviation_between_stacks_ev": 0.372, "with_the_glass_edges_from": {"r2scan": {"electron_barrier_ev": 1.843, "hole_barrier_ev": 0.386}, "hse06": {"electron_barrier_ev": 2.339, "hole_barrier_ev": 1.054}, "dielectric_dependent_pbe0_at_rest": {"electron_barrier_ev": 2.664, "hole_barrier_ev": 1.377}}, "tests_of_the_structures": {"stacks": {"calculated": 16, "passed": 15, "partly_crystallised": 1}, "cells_of_the_glass": {"calculated": 6, "passed": 5, "partly_crystallised": 1}}, "estimate_for_four_sheets": {"how": "No such stack was calculated. Four free sheets' edges are placed by the potentials at their outermost sheet's atoms, in the monolayer's line-up. They are from a 6×6 k-mesh, which can widen the gap by about 0.1 eV.", "electron_barrier_ev": 2.463, "hole_barrier_ev": 1.664, "channel_gap_ev": 1.674}, "definitions": "The barrier for holes is the channel's valence edge less the insulator's, and that for electrons is the insulator's conduction edge less the channel's. By our own rule, the glass's valence edge passes over one filled level for every 20 anions, which in oxides usually puts it 0.2 to 0.7 eV under the highest, and with nitrogen can put it further. Its conduction edge passes over up to as many empty levels that are spread over fewer than ten atoms.", "notes_on_the_results": {"caveats": ["The barriers rest on the dipoles of the film's faces, which the potential and the assumed amount of hydrogen set, and the standard errors leave that out. The potential feels no long-range field, and nothing keeps a film unpolarised. So a stack's barriers are for the film's middle, between faces whose own can differ by up to 1 eV in the stacks that count. An insulator that is grown on a sheet may meet it quite differently, and its screening of the sheet's gap isn't included."]}, "run_times": ["r²SCAN and HSE06 on the channel in our DFT code, 2 runs (3 to 12 atoms): 22 to 28 s each on 16 vCPUs (AMD EPYC, Intel Xeon).", "melt and quench of the film with PET-MAD, 16 runs (127 atoms): 1,315 to 2,535 s each on 4 vCPUs (AMD EPYC, Intel Xeon).", "relaxation of the sheet on the film with PET-MAD and D3, 16 runs (163 atoms): 338 to 581 s each on 4 vCPUs (AMD EPYC).", "r²SCAN+rVV10 relaxation of the stack in our DFT code, 16 runs (163 atoms): 59 to 122 s each on 16 vCPUs (AMD EPYC, Intel Xeon).", "melt, quench and vibrations of the glass with PET-MAD, on its energy's gradient, 6 runs (105 atoms): 5,042 to 5,521 s each on 4 vCPUs (AMD EPYC).", "r²SCAN relaxation of the glass in our DFT code, 6 runs (105 atoms): 100 to 505 s each on 16 vCPUs (AMD EPYC, Intel Xeon).", "levels of the glass in our DFT code, once with HSE06 and twice with dielectric-dependent PBE0, 6 runs (105 atoms): 187 to 273 s each on 16 vCPUs (AMD EPYC)."]}